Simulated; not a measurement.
{"formula": "SiAs2", "space_group": "Pbam", "property": "infrared spectrum", "method": {"name": "r²SCAN+rVV10, from the harmonic vibrations at Γ and the Born charges, with the response to a field in r²SCAN", "program": "dft", "known_error": "In our tests of r²SCAN on 200 measured infrared and Raman lines of 41 crystals, half of the frequencies were within 1.6% and nine in ten within 7%, soft ones worst, but no intensity was compared with a measurement."}, "notes": ["By symmetry, the optical modes are 12Ag + 12B1g + 6B2g + 6B3g, seen in Raman spectra alone; 5B1u + 11B2u + 11B3u, seen in infrared spectra alone; and 6Au, seen in neither.", "Only a few kinds of bond are examined in naming a mode's motion, so it may also stretch others.", "The lines are at their harmonic, transverse frequencies. Stability away from Γ wasn't calculated. Intensities are areas, averaged over directions and for a mole of the formula as it's written. A relative one has the largest as 100, and is null where symmetry forbids the line. Brackets give the direction of the field that is absorbed. Only the main shares of the kinetic energy are given.", "The remaining notes are on the crystal's structure and ground state.", "The gap in r²SCAN+rVV10 is typically 20 to 30% too narrow, by our tests."], "caution": "Some of these results are doubtful; see the notes after them.", "values": {"infrared_active_lines": 27, "strongest_line_cm-1": 378, "its_intensity_km_per_mol": 124, "total_intensity_km_per_mol": 301, "highest_polar_longitudinal_frequency_cm-1": 445, "lines": [{"frequency_cm-1": 20, "symmetry": "B2g", "relative_intensity": null, "raman_active": true, "kinetic_energy": "As 84%, Si 16%"}, {"frequency_cm-1": 26, "symmetry": "Ag", "relative_intensity": null, "raman_active": true, "kinetic_energy": "As 83%, Si 17%"}, {"frequency_cm-1": 42, "symmetry": "B1g", "relative_intensity": null, "raman_active": true, "kinetic_energy": "As 85%"}, {"frequency_cm-1": 51, "symmetry": "B3u (∥ a)", "relative_intensity": 0, "raman_active": false, "kinetic_energy": "As 88%"}, {"frequency_cm-1": 57, "symmetry": "Ag", "relative_intensity": null, "raman_active": true, "kinetic_energy": "As 89%"}, {"frequency_cm-1": 61, "symmetry": "B2u (∥ b)", "relative_intensity": 0, "raman_active": false, "kinetic_energy": "As 89%"}, {"frequency_cm-1": 62, "symmetry": "Au", "relative_intensity": null, "raman_active": false, "kinetic_energy": "As 93%"}, {"frequency_cm-1": 63, "symmetry": "B1g", "relative_intensity": null, "raman_active": true, "kinetic_energy": "As 87%"}, {"frequency_cm-1": 66, "symmetry": "B3g", "relative_intensity": null, "raman_active": true, "kinetic_energy": "As 94%"}, {"frequency_cm-1": 74, "symmetry": "Ag", "relative_intensity": null, "raman_active": true, "kinetic_energy": "As 86%"}, {"frequency_cm-1": 82, "symmetry": "B3u (∥ a)", "relative_intensity": 0, "raman_active": false, "kinetic_energy": "As 86%"}, {"frequency_cm-1": 85, "symmetry": "B2u (∥ b)", "relative_intensity": 0, "raman_active": false, "kinetic_energy": "As 87%"}, {"frequency_cm-1": 89, "symmetry": "B1g", "relative_intensity": null, "raman_active": true, "kinetic_energy": "As 88%"}, {"frequency_cm-1": 91, "symmetry": "B2g", "relative_intensity": null, "raman_active": true, "kinetic_energy": "As 91%"}, {"frequency_cm-1": 93, "symmetry": "B1u (∥ c)", "relative_intensity": 0, "raman_active": false, "kinetic_energy": "As 91%"}, {"frequency_cm-1": 98, "symmetry": "B3g", "relative_intensity": null, "raman_active": true, "kinetic_energy": "As 81%, Si 19%"}, {"frequency_cm-1": 99, "symmetry": "Au", "relative_intensity": null, "raman_active": false, "kinetic_energy": "As 80%, Si 20%"}, {"frequency_cm-1": 104, "symmetry": "B3g", "relative_intensity": null, "raman_active": true, "kinetic_energy": "As 78%, Si 22%"}, {"frequency_cm-1": 106, "symmetry": "Au", "relative_intensity": null, "raman_active": false, "kinetic_energy": "As 80%, Si 20%"}, {"frequency_cm-1": 118, "symmetry": "B1u (∥ c)", "relative_intensity": 0, "raman_active": false, "kinetic_energy": "As 78%, Si 22%"}, {"frequency_cm-1": 118, "symmetry": "B2g", "relative_intensity": null, "raman_active": true, "kinetic_energy": "As 78%, Si 22%"}, {"frequency_cm-1": 136, "symmetry": "B1g", "relative_intensity": null, "raman_active": true, "kinetic_energy": "As 86%"}, {"frequency_cm-1": 137, "symmetry": "B2u (∥ b)", "relative_intensity": 0, "raman_active": false, "kinetic_energy": "As 84%, Si 16%"}, {"frequency_cm-1": 139, "symmetry": "Ag", "relative_intensity": null, "raman_active": true, "kinetic_energy": "As 85%"}, {"frequency_cm-1": 139, "symmetry": "B3u (∥ a)", "relative_intensity": 2, "raman_active": false, "kinetic_energy": "As 88%"}, {"frequency_cm-1": 144, "symmetry": "B3u (∥ a)", "relative_intensity": 0, "raman_active": false, "kinetic_energy": "As 88%"}, {"frequency_cm-1": 146, "symmetry": "B2u (∥ b)", "relative_intensity": 0, "raman_active": false, "kinetic_energy": "As 91%"}, {"frequency_cm-1": 149, "symmetry": "B1g", "relative_intensity": null, "raman_active": true, "kinetic_energy": "As 88%"}, {"frequency_cm-1": 151, "symmetry": "Ag", "relative_intensity": null, "raman_active": true, "kinetic_energy": "As 90%"}, {"frequency_cm-1": 184, "symmetry": "B3u (∥ a)", "relative_intensity": 0, "raman_active": false, "kinetic_energy": "As 99%"}, {"frequency_cm-1": 186, "symmetry": "Ag", "relative_intensity": null, "raman_active": true, "kinetic_energy": "As 99%"}, {"frequency_cm-1": 188, "symmetry": "B2u (∥ b)", "relative_intensity": 0, "raman_active": false, "kinetic_energy": "As 99%"}, {"frequency_cm-1": 191, "symmetry": "B1g", "relative_intensity": null, "raman_active": true, "kinetic_energy": "As 98%"}, {"frequency_cm-1": 199, "symmetry": "B1g", "relative_intensity": null, "raman_active": true, "kinetic_energy": "As 99%"}, {"frequency_cm-1": 202, "symmetry": "B2u (∥ b)", "relative_intensity": 0, "raman_active": false, "kinetic_energy": "As 99%"}, {"frequency_cm-1": 214, "symmetry": "B3u (∥ a)", "relative_intensity": 0, "raman_active": false, "kinetic_energy": "As 100%"}, {"frequency_cm-1": 216, "symmetry": "Ag", "relative_intensity": null, "raman_active": true, "kinetic_energy": "As 100%"}, {"frequency_cm-1": 228, "symmetry": "B2g", "relative_intensity": null, "raman_active": true, "kinetic_energy": "As 100%", "motion": "stretches As–As"}, {"frequency_cm-1": 228, "symmetry": "B1u (∥ c)", "relative_intensity": 0, "raman_active": false, "kinetic_energy": "As 100%", "motion": "stretches As–As"}, {"frequency_cm-1": 229, "symmetry": "Au", "relative_intensity": null, "raman_active": false, "kinetic_energy": "As 100%", "motion": "stretches As–As"}, {"frequency_cm-1": 229, "symmetry": "B3g", "relative_intensity": null, "raman_active": true, "kinetic_energy": "As 100%", "motion": "stretches As–As"}, {"frequency_cm-1": 262, "symmetry": "Ag", "relative_intensity": null, "raman_active": true, "kinetic_energy": "As 100%", "motion": "stretches As–As"}, {"frequency_cm-1": 262, "symmetry": "B3u (∥ a)", "relative_intensity": 2, "raman_active": false, "kinetic_energy": "As 100%", "motion": "stretches As–As"}, {"frequency_cm-1": 263, "symmetry": "B2u (∥ b)", "relative_intensity": 2, "raman_active": false, "kinetic_energy": "As 100%", "motion": "stretches As–As"}, {"frequency_cm-1": 264, "symmetry": "B1g", "relative_intensity": null, "raman_active": true, "kinetic_energy": "As 100%", "motion": "stretches As–As"}, {"frequency_cm-1": 362, "symmetry": "B2g", "relative_intensity": null, "raman_active": true, "kinetic_energy": "Si 77%, As 23%", "motion": "stretches Si–As"}, {"frequency_cm-1": 362, "symmetry": "B1u (∥ c)", "relative_intensity": 8, "raman_active": false, "kinetic_energy": "Si 77%, As 23%", "motion": "stretches Si–As"}, {"frequency_cm-1": 363, "symmetry": "B3g", "relative_intensity": null, "raman_active": true, "kinetic_energy": "Si 77%, As 23%", "motion": "stretches Si–As"}, {"frequency_cm-1": 363, "symmetry": "Au", "relative_intensity": null, "raman_active": false, "kinetic_energy": "Si 76%, As 24%", "motion": "stretches Si–As"}, {"frequency_cm-1": 369, "symmetry": "B2u (∥ b)", "relative_intensity": 9, "raman_active": false, "kinetic_energy": "Si 83%, As 17%", "motion": "stretches Si–As"}, {"frequency_cm-1": 371, "symmetry": "B1g", "relative_intensity": null, "raman_active": true, "kinetic_energy": "Si 83%, As 17%", "motion": "stretches Si–As"}, {"frequency_cm-1": 373, "symmetry": "Au", "relative_intensity": null, "raman_active": false, "kinetic_energy": "Si 76%, As 24%", "motion": "stretches Si–As"}, {"frequency_cm-1": 374, "symmetry": "B3g", "relative_intensity": null, "raman_active": true, "kinetic_energy": "Si 76%, As 24%", "motion": "stretches Si–As"}, {"frequency_cm-1": 376, "symmetry": "Ag", "relative_intensity": null, "raman_active": true, "kinetic_energy": "Si 80%, As 20%", "motion": "stretches Si–As"}, {"frequency_cm-1": 377, "symmetry": "B3u (∥ a)", "relative_intensity": 62, "raman_active": false, "kinetic_energy": "Si 80%, As 20%", "motion": "stretches Si–As"}, {"frequency_cm-1": 378, "symmetry": "B1u (∥ c)", "relative_intensity": 100, "raman_active": false, "kinetic_energy": "Si 76%, As 24%", "motion": "stretches Si–As"}, {"frequency_cm-1": 378, "symmetry": "B2g", "relative_intensity": null, "raman_active": true, "kinetic_energy": "Si 76%, As 24%", "motion": "stretches Si–As"}, {"frequency_cm-1": 396, "symmetry": "Ag", "relative_intensity": null, "raman_active": true, "kinetic_energy": "Si 82%, As 18%", "motion": "stretches Si–As"}, {"frequency_cm-1": 397, "symmetry": "B3u (∥ a)", "relative_intensity": 10, "raman_active": false, "kinetic_energy": "Si 83%, As 17%", "motion": "stretches Si–As"}, {"frequency_cm-1": 399, "symmetry": "B2u (∥ b)", "relative_intensity": 9, "raman_active": false, "kinetic_energy": "Si 80%, As 20%", "motion": "stretches Si–As"}, {"frequency_cm-1": 400, "symmetry": "B1g", "relative_intensity": null, "raman_active": true, "kinetic_energy": "Si 81%, As 19%", "motion": "stretches Si–As"}, {"frequency_cm-1": 401, "symmetry": "Ag", "relative_intensity": null, "raman_active": true, "kinetic_energy": "Si 81%, As 19%", "motion": "stretches Si–As"}, {"frequency_cm-1": 402, "symmetry": "B3u (∥ a)", "relative_intensity": 19, "raman_active": false, "kinetic_energy": "Si 82%, As 18%", "motion": "stretches Si–As"}, {"frequency_cm-1": 420, "symmetry": "B1g", "relative_intensity": null, "raman_active": true, "kinetic_energy": "Si 85%", "motion": "stretches Si–As"}, {"frequency_cm-1": 421, "symmetry": "B2u (∥ b)", "relative_intensity": 0, "raman_active": false, "kinetic_energy": "Si 85%", "motion": "stretches Si–As"}, {"frequency_cm-1": 433, "symmetry": "B3u (∥ a)", "relative_intensity": 16, "raman_active": false, "kinetic_energy": "Si 88%", "motion": "stretches Si–As"}, {"frequency_cm-1": 435, "symmetry": "Ag", "relative_intensity": null, "raman_active": true, "kinetic_energy": "Si 88%", "motion": "stretches Si–As"}, {"frequency_cm-1": 443, "symmetry": "B1g", "relative_intensity": null, "raman_active": true, "kinetic_energy": "Si 83%, As 17%", "motion": "stretches Si–As"}, {"frequency_cm-1": 445, "symmetry": "B2u (∥ b)", "relative_intensity": 1, "raman_active": false, "kinetic_energy": "Si 83%, As 17%", "motion": "stretches Si–As"}]}, "structure": {"cell": {"a": 10.171, "b": 15.047, "c": 3.65}, "sites": [["Si", "4g", 0.0918, 0.1462, 0], ["Si", "4h", 0.1897, 0.7641, 0.5], ["As", "4g", 0.1671, 0.2942, 0], ["As", "4g", 0.2277, 0.5449, 0], ["As", "4h", 0.0472, 0.8896, 0.5], ["As", "4h", 0.0983, 0.6141, 0.5]], "relaxed_in": "r²SCAN+rVV10", "starting_structure": "a calculated one from the Materials Project"}, "ground_state": {"method": "r²SCAN+rVV10", "program": "dft", "energy_above_hull_meV_per_atom": 0, "magnetic_order": "none"}, "notes_on_the_results": {"notes": ["The Born charges, as means over directions and each element's atoms, are 1.26 for Si and −0.63 for As. A line's dipole needn't follow from the mean Born charges, since their principal values run from 0.10 to 2.10 for Si and from −1.63 to 0.24 for As.", "The lowest vibration at Γ, at 20 cm⁻¹, is too near zero to tell whether the crystal would distort."]}, "run_times": {"this_property": ["r²SCAN+rVV10 finite-difference Γ-point phonons with their ground state (24 atoms, 40 k-points): 6.1 min on 16 vCPUs (AMD EPYC).", "r²SCAN DFPT permittivity and Born charges with their ground state (24 atoms, 40 k-points, further k-points of its own for the field's response): 92 s on 16 vCPUs (AMD EPYC).", "Together these used 2.0 vCPU-hours."]}}